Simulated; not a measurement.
{"formula": "Pb4TiO6", "space_group": "Cc", "property": "spin–orbit splittings at the band edges", "method": {"name": "r²SCAN with spin–orbit coupling", "program": "dft", "known_error": "In our tests on 11 semiconductors with no atom heavier than tellurium, r²SCAN's split-off energies were typically 5% under the measured ones (in Carrier and Wei, arXiv:cond-mat/0403409), while its gaps are usually too narrow, and its spin splittings have had only one test against measurement (Sakano et al., arXiv:1205.3005)."}, "notes": ["The bands, and so the gap, were made self-consistent with spin–orbit coupling, with no atom moved.", "Coordinates of k are in the reciprocal axes of the conventional cell.", "The remaining notes are on the crystal's structure and ground state.", "The gap in r²SCAN is typically 20 to 30% too narrow, by our tests.", "With spin–orbit coupling a gap in r²SCAN is usually too narrow, so it needn't be nearer the real one than the gap without."], "values": {"r²SCAN_gap_without_the_coupling_eV": 2.78, "r²SCAN_gap_with_the_coupling_eV": 2.52, "valence_top_at": "near k = (0, 0.33, 0)", "conduction_bottom_at": "near k = (0.65, 0.37, −0.52)", "valence_spin_splitting_meV": 16, "conduction_spin_splitting_meV": 170, "conduction_spin_splitting_coefficient_α_eV_Å": 0.76}, "structure": {"cell": {"a": 10.352, "b": 6.682, "c": 12.624, "beta": 106.59}, "sites": [["Pb", "4a", 0, 0.1479, 0], ["Pb", "4a", 0.0874, 0.3213, 0.3083], ["Pb", "4a", 0.2332, 0.2401, 0.6434], ["Pb", "4a", 0.3548, 0.1633, 0.9696], ["Ti", "4a", 0.3621, 0.2651, 0.2277], ["O", "4a", 0.0042, 0.3694, 0.8143], ["O", "4a", 0.073, 0.2791, 0.4838], ["O", "4a", 0.2187, 0.1066, 0.1679], ["O", "4a", 0.3084, 0.4192, 0.329], ["O", "4a", 0.3952, 0.4001, 0.1093], ["O", "4a", 0.3936, 0.1208, 0.5697]], "relaxed_in": "r²SCAN", "starting_structure": "a calculated one from the Alexandria database"}, "ground_state": {"method": "r²SCAN", "program": "dft", "energy_above_hull_meV_per_atom": 101, "magnetic_order": "none"}, "notes_on_the_results": {"notes": ["Without the coupling, neither edge is a threefold level that lies clear of the other bands, so no split-off energy is given.", "Spins at the valence edge: the band's two branches lie 16 meV apart, with their spins along [2 0 1]. The edge is a valley away from the k-points at which time reversal makes them meet, so it has no linear coefficient. Of such points the band comes nearest to the edge at the zone-boundary point k = (0.5, 0.5, −0.5), 61 meV lower, near which its branches part by 2αk, with α of 0.19 eV Å roughly along [1 −2 0], 0.10 roughly along [2 1 3], and next to nothing at right angles to both.", "Spins at the conduction edge: the band's two branches lie 168 meV apart. The edge lies 0.153 Å⁻¹ from the zone-boundary point k = (0.5, 0.5, −0.5), where time reversal makes them meet, and 71 meV lower than the band there. Near that point they part by 2αk, with a linear coefficient α of 0.76 eV Å roughly along [1 −1 0], 0.36 roughly along [1 3 −2], and next to nothing at right angles to both. The spins mix Rashba's pattern with a radial one. Their component along any one axis makes up at most 83% of their squared length, with each direction of k weighted by its splitting squared. The points that are equivalent to it, or nearly, have other axes, and over them all the share is 65%. Rashba's pattern makes up 31% of the spins' squared length, with the same weights."]}, "run_times": {"this_property": ["r²SCAN+SOC single point with band energies (22 atoms, 24 k-points, with a search for the band edges over many further k-points): 1.7 min on 16 vCPUs (AMD EPYC)."]}}